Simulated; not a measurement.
{"formula": "Bi2ZnRhO6", "space_group": "R3", "property": "magnetic ground state among collinear orders", "method": {"name": "r²SCAN", "program": "dft", "known_error": "On oxides and halides that come out as metals without a U in our tests, it told rightly whether a magnet has a net moment or is an antiferromagnet in 25 of 44, and gave moments to 32 of 38 that have no magnetic order. Its competing phases and elements may have used any of our builds. Put on one zero, their energies agreed within 0.13 meV per atom in nine of ten, but about one magnetic run in fifty ended in another state."}, "notes": ["The moments are spins alone, and a site's is that within a sphere whose radius is about 0.4 of its atom's shortest bond. That holds only a third to three quarters of a 4d or 5d ion's spin.", "A label such as O1 counts that element's sites, in the structure's order.", "The values with spin–orbit coupling rest on a further run, with no atom moved and the spins started along c. All the others leave it out.", "Without a U, r²SCAN can turn an insulating oxide or halide with moments into a metal.", "The magnetic orders were compared without spin–orbit coupling, which is strong on Rh, and can change which is lowest.", "r²SCAN can give a metal moments that are too large, or that the real one lacks, and can choose the wrong order."], "caution": "Some of these results are doubtful; see the notes after them.", "structure": {"cell": {"a": 5.618, "c": 13.812}, "sites": [["Bi", "3a", 0, 0, 0], ["Bi", "3a", 0, 0, 0.4934], ["Zn", "3a", 0, 0, 0.226], ["Rh", "3a", 0, 0, 0.7124], ["O", "9b", 0.0892, 0.3468, 0.7846], ["O", "9b", 0.0943, 0.7313, 0.2872]], "relaxed_in": "r²SCAN", "starting_structure": "a calculated one from the Alexandria database"}, "values": {"magnetic_order": "ferromagnetic", "kind_of_order_is_decided_in_this_method": true, "net_moment_μB_per_formula_unit": 1.0, "magnetisation_T": 0.092, "site_moments_μB": {"Rh": 0.37, "O1": 0.09, "O2": 0.07}, "spin_polarisation_at_fermi_level_percent": -67, "whole_band_gap_of_the_insulating_spin_eV": 1.55, "with_spin_orbit": {"sizes_of_spin_moments_μB": {"Rh": 0.34}, "net_spin_moment_μB_per_formula_unit": 0.91}, "without_it_on_the_same_k_points": {"sizes_of_spin_moments_μB": {"Rh": 0.37}, "net_spin_moment_μB_per_formula_unit": 1.0}, "list_of_orders": [{"order": "parallel spins", "energy_meV_per_magnetic_atom": 0}, {"order": "spins opposed in half of the Rh–Rh pairs at 5.63 Å", "energy_meV_per_magnetic_atom": 15.2}, {"order": "spins opposed in 1/4 of the Rh–Rh pairs at 5.63 Å", "energy_meV_per_magnetic_atom": 15.6}, {"order": "spins opposed in half of the Rh–Rh pairs at 5.63 Å (0.2 μB on Rh)", "energy_meV_per_magnetic_atom": 31}]}, "ground_state": {"method": "r²SCAN", "program": "dft", "energy_above_hull_meV_per_atom": 69}, "notes_on_the_results": {"notes": ["By their coarse meshes of k-points, the list's energies can be several meV off.", "The polarisation is averaged over about 0.1 eV, and is negative since it favours the minority spin.", "This is the lowest state found from eight collinear starts. The list's distances and energies, per Rh, are from rougher runs with fewer k-points, on the structure relaxed from parallel spins. With the two compared states relaxed and with the full k-points, the best other state lies 13.7 meV per Rh higher. The list leaves out the state without moments, which lies at +36.", "The Rh ions lie on a symmetry axis and, by a rough count from the net moment, may have their d level partly filled. Uniform strains that split it led to no clearly lower state, but no run started from a Jahn–Teller distortion that alternates from ion to ion. So r²SCAN could have missed a gap that needs such a distortion, or an order of the orbitals or charges.", "It is a half-metal, with its gap in the majority spin. The polarisation's average reaches an edge of that gap, so the polarisation isn't a half-metal's 100% in the other spin, and the crystal may only be near one.", "Spin–orbit coupling takes the ground state's density of states at the Fermi level from 0.23 to 0.32 per eV per atom."]}}